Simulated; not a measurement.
{"formula": "Hf2AgAu3", "space_group": "P4mm", "property": "Bader charges", "method": {"name": "r²SCAN, with Bader's analysis of the density", "program": "our DFT code", "known_error": "In our tests on over 100 crystals, our DFT code's and VASP's mean charges of an element differed by 0.01 e in the median, and by about 0.3 e at most, in perchlorates, where our DFT code's match a calculation with all the electrons."}, "notes": ["Sites are numbered by element in the order of the structure's list, and are given only where an element's atoms differ by 0.05 e or more.", "A Bader charge is not an oxidation state: in a salt it's usually smaller, and in an alloy it also counts how the atoms share the space.", "Our own script averages the atoms' charges, and gives any maximum of the density on a bond between two like atoms of a non-metal or metalloid to those atoms.", "Electrons between the atoms, as in an electride, count as an atom's unless the density has a maximum there.", "The values leave out spin–orbit coupling."], "caution": "The crystal's structure or ground state is in some doubt; see the notes after the results.", "values": {"mean_charges_e": {"Hf": 1.78, "Ag": -0.5, "Au": -1.02}, "charges_of_unlike_sites_e": {"Hf1": 1.83, "Hf2": 1.73, "Au1": -1.03, "Au2": -0.96, "Au3": -1.07}, "mean_basin_volumes_Å3": {"Hf": 13.6, "Ag": 18.5, "Au": 21.5}}, "structure": {"cell": {"a": 3.545, "c": 8.769}, "sites": [["Hf", "1a", 0, 0, 0], ["Hf", "1b", 0.5, 0.5, 0.4937], ["Ag", "1a", 0, 0, 0.6693], ["Au", "1a", 0, 0, 0.3336], ["Au", "1b", 0.5, 0.5, 0.1642], ["Au", "1b", 0.5, 0.5, 0.8272]], "relaxed_in": "r²SCAN", "starting_structure": "a calculated one from the Open Quantum Materials Database"}, "ground_state": {"method": "r²SCAN", "program": "our DFT code", "energy_above_hull_meV_per_atom": 42, "magnetic_order": "antiferromagnetic", "kind_of_order_is_decided_in_this_method": false}, "notes_on_the_results": {"notes": ["The remaining notes are on the crystal's structure and ground state.", "The magnetic order is undecided, since the lowest states are too close to rank with confidence. DFT often gives a metal weak moments that the real one lacks, so this one's may not be real."]}, "run_times": {"this_property": ["Our DFT code, r²SCAN single point with Bader charges (12 atoms, 392 k-points, spin-polarised): 66 s on 16 vCPUs (AMD EPYC)."]}}